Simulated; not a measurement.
{"formula": "CrMoO4", "space_group": "I4_1md", "property": "magnetic ordering temperature, exchange couplings and magnons", "method": {"name": "r²SCAN+U (U = 1 eV on Cr and 2.7 eV on Mo) fit to collinear orders' energies, with a classical Monte Carlo", "program": "The DFT code and UppASD 6.0.2", "known_error": "On oxides and fluorides with a U it was mostly too low, and came within a quarter of the measured ordering temperature for 7 of 9 in our first test but only 1 of 11 in a second, where it gave 0.1 to 2 times the measured one, and it was far too high for a ferromagnetic iodide."}, "notes": ["The magnons are from linear spin-wave theory without anisotropy.", "The Curie–Weiss temperature is much rougher than an ordering temperature, and can have the wrong sign where couplings compete.", "A coupling's neighbours are the number of such pairs that an atom of its first site has, on average.", "With a U the couplings and magnons may still be too strong. Classical spins order too low, which can hide that in the temperature.", "The remaining notes are on the crystal's structure and ground state.", "The gap in r²SCAN+U may be too narrow, but a U on Mo or W can also open a gap in a crystal that is really a metal.", "r²SCAN+U can choose the wrong magnetic order, or give one to a crystal that really has none."], "caution": "Some of these results are doubtful; see the notes after them.", "structure": {"cell": {"a": 6.424, "c": 6.166}, "sites": [["Cr", "4a", 0, 0, 0], ["Mo", "4a", 0, 0, 0.485], ["O", "8b", 0, 0.193, 0.2477], ["O", "8b", 0, 0.2039, 0.7603]], "relaxed_in": "r²SCAN+U (U = 1 eV on Cr and 2.7 eV on Mo)", "starting_structure": "a calculated one from the Alexandria database"}, "values": {"curie_temperature_K": 213, "mean_field_temperature_K": 301, "curie_weiss_temperature_K": 206, "model_keeps_the_order": true, "magnon_bandwidth_meV": 181, "spin_wave_stiffness_meV_Å2": 132, "exchange_stiffness_pJ_per_m": 3.3, "mean_spins_with_what_they_induce_μB": {"Cr": 3.0, "Mo": 1.0}, "chief_couplings": [{"pair": "Cr–Mo", "distance_Å": 2.99, "neighbours": 1, "J_meV": 23.3}, {"pair": "Cr–Mo", "distance_Å": 3.18, "neighbours": 1, "J_meV": 2.4}, {"pair": "Cr–Mo", "distance_Å": 3.52, "neighbours": 2, "J_meV": 14.0}, {"pair": "Cr–Mo", "distance_Å": 3.6, "neighbours": 2, "J_meV": 7.0}, {"pair": "Cr–Cr", "distance_Å": 3.56, "neighbours": 4, "J_meV": 3.3}, {"pair": "Mo–Mo", "distance_Å": 3.56, "neighbours": 4, "J_meV": 1.6}]}, "ground_state": {"method": "r²SCAN+U", "program": "dft", "energy_above_hull_meV_per_atom": 0, "magnetic_order": "ferromagnetic"}, "notes_on_the_results": {"notes": ["The couplings are from the energies of collinear orders, with the relaxed crystal held. 24 runs were made, in cells of up to 24 atoms, of which 3 are left out, for moments that changed their sizes or directions. The k-meshes have 36 to 72 points.", "They are fitted to E = −Σ J e·e over pairs of unit vectors, so a positive J favours parallel spins. There are 7 couplings, out to 4.5 Å, which take in those of longer bonds. Of the couplings, 1 is too small to tell from none, and taken as none. The fit misses the energies by 1.2 meV per spin, where those energies span 71 meV per spin. So large a misfit could hide weak couplings that matter, so the results are rough.", "All of one atom's couplings add up to: Cr +80.9, Mo +74.4 meV.", "In the model this order is stable against every small turn, so no spiral, canting or other order lies lower.", "With the same couplings, quantum spins that all had one S would have mean-field and Curie–Weiss temperatures (S + 1)/S times as large as these classical ones. But the model's moments differ in size, and if the real spins do too, no such factor holds."]}, "run_times": {"this_property": ["r²SCAN+U single point, 13 runs (spin-polarised): from 11 s (12 atoms, 72 k-points) to 27 s (24 atoms, 36 k-points) on 4 vCPUs (AMD EPYC), summing to 3.9 min.", "r²SCAN+U single point, 11 runs (24 atoms, 48 k-points, spin-polarised): 10 to 18 s each on 16 vCPUs (AMD EPYC), summing to 2.4 min.", "UppASD, classical Heisenberg Monte Carlo temperature scan with the model's ground state and spin waves (4 spins and 20 couplings per cell, supercells of some thousands of spins): 19 s on 16 vCPUs (AMD EPYC).", "Together these used 58 vCPU-minutes."]}}